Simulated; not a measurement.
{"formula": "SrSc2(SeO3)4", "space_group": "P-1", "property": "point defect", "of": {"defect": "La on Sr's site"}, "method": {"name": "r²SCAN supercell at one k-point, searched from several starting structures in PBEsol, corrected for its size, and set against HSE06's band edges", "program": "VASP 6.6.1, with our DFT code for the band edges and the permittivity, and pydefect 0.10.1 for the correction"}, "notes": ["Charges from +1 to −3 were calculated, in a supercell of 76 atoms whose images lie 10.6 Å apart. There, at one mean-value k-point, away from Γ, VASP relaxed 19 defect structures with PBEsol, and then, with r²SCAN, the best at each charge that the defect held. A relaxation stops, often at its first step in the second functional, once it is predicted to gain under 4 meV more in the first or 8 meV in the second, and that gain is counted. One that runs out of steps may have up to 50 meV left. The size correction (after Kumagai and Oba) uses a static permittivity of 9 to 46 by axis.", "Where La has a partly filled d or f shell, its levels are less sure, since r²SCAN misplaces such a shell.", "The remaining notes are on the crystal's structure and ground state.", "The gap in r²SCAN is typically 20 to 30% too narrow, by our tests."], "caution": "Some of these results are doubtful; see the notes after them.", "values": {"host_band_gap_eV": 5.63, "stable_charges": [1, -1, -3], "transition_levels": [{"charges": "+1/-1", "above_valence_band_eV": 3.32, "below_conduction_band_eV": 2.31}, {"charges": "-1/-3", "above_valence_band_eV": 3.91, "below_conduction_band_eV": 1.72}], "formation_energy_with_fermi_level_at_valence_band_top_eV": {"+1": -1.81, "0": 1.95, "-1": 4.83, "-2": 8.88, "-3": 12.65}, "formation_energy_with_fermi_level_in_mid_gap_eV": 1.0, "growth_for_these_energies": {"favours_the_defect": "most", "chemical_potentials_from_elements_at_0_K_eV": {"La": -8.55, "Sr": -6.66}, "in_equilibrium_with": ["elemental Se", "solid Sc₂(SeO₃)₃ from the Materials Project", "solid Sr₃Sc₂(SeO₃)₆ (structure by analogy)", "solid La₂(SeO₃)₃ from the Materials Project", "solid Sc₂O₂(SeO₃) from OQMD"]}, "capture_of_a_carrier": {"charge_before": -1, "captures": "hole", "zero_phonon_line_eV": 2.88, "relaxation_energy_eV": 1.24, "mean_phonon_energy_meV": 57, "huang_rhys_factor": 21.7, "classical_barrier_to_nonradiative_capture_eV": 0.54, "emission_peak_if_radiative_eV": 1.64, "emission_width_at_300_K_eV": 0.7}}, "structure": {"cell": {"a": 5.323, "b": 7.026, "c": 7.769, "alpha": 85.86, "beta": 89.14, "gamma": 84.6}, "sites": [["Sr", "1a", 0, 0, 0], ["Sc", "1b", 0, 0, 0.5], ["Sc", "1e", 0.5, 0.5, 0], ["Se", "2i", 0.0111, 0.5472, 0.7337], ["Se", "2i", 0.478, 0.1924, 0.6921], ["O", "2i", 0.023, 0.7098, 0.5642], ["O", "2i", 0.1489, 0.6528, 0.8983], ["O", "2i", 0.2365, 0.9385, 0.2835], ["O", "2i", 0.2837, 0.0168, 0.6795], ["O", "2i", 0.3016, 0.4285, 0.2198], ["O", "2i", 0.4161, 0.2388, 0.9029]], "relaxed_in": "r²SCAN", "starting_structure": "a guess, made by putting other elements into another crystal's structure, and relaxing or resizing it with learned potentials"}, "ground_state": {"method": "r²SCAN", "program": "our DFT code", "energy_above_hull_meV_per_atom": 2, "magnetic_order": "none"}, "notes_on_the_results": {"notes": ["Aligned by the mean electrostatic potential, HSE06's valence-band top lies 0.58 eV below r²SCAN's, and its conduction-band bottom 0.51 eV above r²SCAN's, whose gap is 4.54 eV with the supercell's settings. Unless it is said below, a deep level stays put while those edges move, so its depth changes by that edge's shift.", "The level (+1/−1) takes more than one electron at once (negative U), and there the charge 0 lies 0.44 eV higher. The level (−1/−3) takes more than one electron at once (negative U), and there the charge −2 lies 0.14 eV higher.", "At a charge of +1, it has 8 O at 2.48 to 2.93 Å, where Sr had 8 O at 2.54 to 2.96 Å. At a charge of −1, it has 6 O at 2.16 to 2.65 Å, where Sr had 8 O at 2.54 to 2.96 Å (of which 2 O are now 3.72 to 3.87 Å away), and lies 0.8 Å off the site, and one Se atom has moved 0.8 Å away from the defect's site. At a charge of −3, it has 6 O at 2.11 to 2.74 Å, where Sr had 8 O at 2.54 to 2.96 Å (of which 2 O are now 3.57 to 4.03 Å away), and lies 0.6 Å off the site, and one Sr atom has moved 0.8 Å towards the defect's site.", "These energies put the crystal 2 meV per atom above its competing phases of other formulas, which is within the functional's error, so it is taken as level with them, which narrows the chemical potentials' range or fixes them.", "At a charge of −1 the defect can capture a hole from the valence-band top, which frees 2.88 eV. The atoms then move, by 4.8 amu^½ Å in mass-weighted distance, and give 1.24 eV to phonons, so the emission peaks at 1.64 eV. Of that relaxation, 0.35 eV is the correction for the cell's size, mostly for the ions' polarisation beyond it. The motion and its forces are only those within the cell. By the forces that set off that motion, the phonons' mean energy is 57 meV, and so the Huang–Rhys factor is 22. That makes the band 0.63 eV wide at half its height in the cold, and 0.70 eV at 300 K. The two states' parabolas cross 0.54 eV up, which is the classical barrier to capture without light. Any error in HSE06's gap passes into these energies. This capture is at the level (0/−1), 2.88 eV above the valence-band top and 2.75 eV below the conduction-band bottom. That isn't among the levels above, since the state at a charge of 0 misses being stable by 0.44 eV where it comes nearest. In that state, with one unpaired electron and 59% of the atoms' spin on one Se, it has 6 O at 2.22 to 2.60 Å, where Sr had 8 O at 2.54 to 2.96 Å (of which 2 O are now 3.64 to 3.78 Å away), and lies 0.7 Å off the site. Stiff modes rule the phonons' mean energy, so the Huang–Rhys factor is a lower bound. The hole is taken from its band's edge, though by this method it first traps itself in this crystal, by 0.83 eV, which would lower the zero-phonon line by as much. In our tests in GaN, this method's emission peaks were 0.15 to 0.9 eV too low.", "O₂ is taken as no richer than at 1000 K and 1 bar, and all else is at 0 K. With the Fermi level less than 1.81 eV above the valence-band top, or less than 1.41 eV below the conduction-band bottom, its energy is below zero, so it would form until it had pushed the Fermi level back.", "By this method, the last electron at a charge of −3 is bound hardly more deeply, if at all, than one that traps itself in the perfect crystal, which gains 1.65 eV with its self-interaction avoided. So it may belong or pass to the host, and that charge may not be stable. This La has its usual valence at a charge of +1, so at −1 and −3 the last electrons may be trapped on the host's atoms beside it. Only the nearest neighbours are listed, so longer bonds may be left out. HSE06 often makes so wide a gap too narrow, by a few tenths of an eV or, in the widest, by over 2 eV, so levels may lie further from one edge or both than is given, and one just inside the true gap may be missed. The edges' error also passes into the formation energies of charged states, and of those with a shallow or localised carrier."], "on_the_method": {"known_error": "Twenty donors' levels were 0.15 eV from measured ones on average, but the seven deeper than 0.1 eV were 0.4 off and the worst 1.4; formation energies were 0.5 eV off for Schottky and Frenkel pairs, nearly all in halides, and a like calculation of neutral oxygen vacancies was 0.8 eV off."}}, "run_times": {"this_property": ["Our DFT code, r²SCAN single point (19 atoms, 36 k-points): 10 s on 4 vCPUs (Intel Xeon).", "Our DFT code, HSE06 single point with band energies (19 atoms, 24 k-points, bands at 4 k-points): 1.9 min on 16 vCPUs (AMD EPYC).", "Our DFT code, r²SCAN single point with band energies (19 atoms, 64 k-points, bands at 4 k-points): 9 s on 16 vCPUs (AMD EPYC).", "Our DFT code, r²SCAN DFPT Γ-point phonons, permittivity and Born charges with their ground state (19 atoms, 36 k-points, further k-points of its own for the field's response): 46 s on 16 vCPUs (AMD EPYC).", "pydefect, finite-size charge corrections, 21 runs: 2 to 5 s each on 4 vCPUs, summing to 76 s.", "Its runs, timed or not, include those on the perfect crystal, and any on an element, but not those behind its hull of competing phases."]}}